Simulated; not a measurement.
{"formula": "InAlSb2", "space_group": "P-4m2", "property": "electronic permittivity and Born charges", "method": {"name": "HSE06 perturbation theory, with the ions held, on the structure from r²SCAN+rVV10", "program": "dft", "known_error": "In our tests of HSE06 on 19 crystals without moments, the electronic permittivity was typically 2% from the measured one, and at worst 35% too low."}, "notes": ["Those differ slightly, which adds to the error of any difference between the runs, and can by itself fail a check.", "The indices and the reflectance, at normal incidence, hold well below the gap and above the vibrations, and the polarisability is by Clausius and Mossotti's relation. A single permittivity is a mean over directions, and the single index and the reflectance follow from the mean electronic permittivity. The principal indices are listed lowest first, and the birefringence is their spread.", "Tensors have x along a and y in the plane of a and b, and a Born tensor is that of the atom at its site's listed position, with a row for each direction of the field.", "The structure's stability wasn't tested in HSE06.", "The values leave out spin–orbit coupling.", "The remaining notes are on the crystal's structure and ground state.", "Without spin–orbit coupling, a narrow gap in r²SCAN+rVV10 of a compound of Sb, Te, Hg or Tl can be too wide as well as too narrow.", "With spin–orbit coupling a gap in r²SCAN+rVV10 is usually too narrow, so it needn't be nearer the real one than the gap without."], "caution": "Some of these results are doubtful; see the notes after them.", "structure": {"cell": {"a": 4.476, "c": 6.34}, "sites": [["In", "1a", 0, 0, 0], ["Al", "1c", 0.5, 0.5, 0.5], ["Sb", "2g", 0, 0.5, 0.2669]], "relaxed_in": "r²SCAN+rVV10", "starting_structure": "a calculated one from the Materials Project"}, "values": {"electronic_permittivity": 11.4, "refractive_index": 3.38, "principal_refractive_indices": [3.381, 3.381, 3.384], "birefringence": 0.003, "reflectance_below_the_gap": 0.296, "electronic_polarisability_Å3_per_formula_unit": 23.6, "electronic_permittivity_tensor": [[11.4, 0, 0], [0, 11.4, 0], [0, 0, 11.5]], "born_charges_e": [{"site": "In", "mean": 2.21, "tensor": [[2.15, 0, 0], [0, 2.15, 0], [0, 0, 2.32]]}, {"site": "Al", "mean": 1.87, "tensor": [[1.94, 0, 0], [0, 1.94, 0], [0, 0, 1.74]]}, {"site": "Sb", "mean": -2.04, "tensor": [[-2.15, 0, 0], [0, -1.94, 0], [0, 0, -2.03]]}]}, "ground_state": {"method": "r²SCAN+rVV10", "program": "dft", "energy_above_hull_meV_per_atom": 8, "magnetic_order": "none"}, "notes_on_the_results": {"notes": ["Where the gap without exact exchange is narrow or closed, as it is here, HSE06's electronic permittivity can be far off.", "The remaining notes are on the crystal's structure and ground state.", "The crystal lies 8 meV per atom above another structure of this formula, one from Alexandria in space group I-42d."]}, "run_times": {"this_property": ["HSE06 single point (4 atoms, 64 k-points): 10 s on 16 vCPUs (AMD EPYC).", "HSE06 DFPT permittivity and Born charges with their ground state (4 atoms, 64 k-points): 2.4 min on 16 vCPUs (AMD EPYC).", "HSE06 DFPT permittivity and Born charges with their ground state (4 atoms, 256 k-points, 1,152-point non-uniform k-mesh for the field's response in a reduced basis, 3×3×3 k-mesh for the exact exchange in that response): 6.9 min on 32 vCPUs (AMD EPYC).", "r²SCAN DFPT permittivity and Born charges with their ground state (4 atoms, 64 k-points): 32 s on 4 vCPUs (AMD EPYC).", "r²SCAN DFPT permittivity and Born charges with their ground state (4 atoms, 245 k-points, further k-points of its own for the field's response): 38 s on 4 vCPUs (Intel Xeon).", "Together these used 4.4 vCPU-hours."]}}